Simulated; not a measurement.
{"formula": "PuOsB4", "space_group": "Pbam", "property": "Bader charges", "method": {"name": "r²SCAN, with Bader's analysis of the density", "program": "our DFT code", "known_error": "In our tests on over 100 crystals, our DFT code's and VASP's mean charges of an element differed by 0.01 e in the median, and by about 0.3 e at most, in perchlorates, where our DFT code's match a calculation with all the electrons."}, "notes": ["Sites are numbered by element in the order of the structure's list, and are given only where an element's atoms differ by 0.05 e or more.", "A Bader charge is not an oxidation state: in a salt it's usually smaller, and in an alloy it also counts how the atoms share the space.", "Our own script averages the atoms' charges, and gives any maximum of the density on a bond between two like atoms of a non-metal or metalloid to those atoms.", "Electrons between the atoms, as in an electride, count as an atom's unless the density has a maximum there.", "The values leave out spin–orbit coupling.", "The remaining notes are on the crystal's structure and ground state.", "A partly filled 5f shell has several states in r²SCAN, and a calculation can end in one that is up to 0.1 eV per atom above the lowest, with another gap and another ranking of the magnetic orders. In our tests, r²SCAN's volumes for metals with moments on plutonium ran from 6% too small to 10% too large.", "The ground state's moments on plutonium are the spins alone, without the orbital moments that spin–orbit coupling brings. The real moments on plutonium, and their order, may be quite different, and in many such metals they vanish.", "DFT can miss strong correlation in the 5f bands of plutonium, so the real states at the Fermi level may be quite different.", "r²SCAN can give a metal moments that are too large, or that the real one lacks, and can choose the wrong order."], "structure": {"cell": {"a": 6.002, "b": 11.627, "c": 3.547}, "sites": [["Pu", "4g", 0.1271, 0.1498, 0], ["Os", "4g", 0.1362, 0.4071, 0], ["B", "4h", 0.0269, 0.6912, 0.5], ["B", "4h", 0.1137, 0.5467, 0.5], ["B", "4h", 0.1367, 0.9688, 0.5], ["B", "4h", 0.2126, 0.8139, 0.5]], "relaxed_in": "r²SCAN", "starting_structure": "a calculated one from the Materials Project"}, "values": {"mean_charges_e": {"Pu": 1.54, "Os": -0.03, "B": -0.38}, "charges_of_unlike_sites_e": {"B1": -0.36, "B2": -0.42, "B3": -0.35, "B4": -0.39}, "mean_basin_volumes_Å3": {"Pu": 16.2, "Os": 14.7, "B": 7.7}}, "ground_state": {"method": "r²SCAN", "program": "our DFT code", "energy_above_hull_meV_per_atom": 5, "magnetic_order": "antiferromagnetic"}, "notes_on_the_results": {"notes": ["The remaining notes are on the crystal's structure and ground state.", "The crystal lies 5 meV per atom above another structure of this formula, one from the Materials Project in space group Cmmm.", "Spin–orbit coupling takes the ground state's density of states at the Fermi level from 0.30 to 0.37 per eV per atom."]}, "run_times": {"this_property": ["Our DFT code, r²SCAN single point with Bader charges (48 atoms, 180 k-points, spin-polarised): 2.0 min on 16 vCPUs (AMD EPYC)."]}}